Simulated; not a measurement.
{"formula": "Se2S", "space_group": "C2", "property": "orbital make-up of the electronic states", "method": {"name": "r²SCAN+rVV10, with Löwdin's projections of the states", "program": "our DFT code", "known_error": "In our tests on 61 crystals, our DFT code and VASP agreed within 0.05 eV on a centre and 1 point on a share nine times in ten, but another choice of orbitals often changes a share by 10 to 60% of itself, and typically moves a centre by 0.1 eV, or by 0.3 for an early metal's d and 0.7 for a metal's p."}, "notes": ["Our DFT code projects the states on free atoms' orbitals, made orthogonal by Löwdin's method, and our own script averages over energy, so counts and shares are approximate.", "A shell's centre is the mean energy of the middle 80% of its filled states, over all its element's atoms, and its marks are the means around their 10% and 90% points. Its count includes its share of the bonds, so a formally empty shell has one too.", "Energies are from the valence-band top, and states are counted down to −17 eV. A shell may have gaps between its marks, so its centre is a mean and needn't be a level. Weight in a distant band can pull a mark far out, and the centre too.", "The shares of the highest filled and the lowest empty state are means over any states that are degenerate with them. Those within 0.3 eV can differ, since a flatter band nearby can outweigh that state.", "The rest of the states lies in shells that aren't named, such as most elements' outer s, or in no orbital, as between the atoms.", "These states are calculated without spin–orbit coupling, which would split Se 4p.", "The remaining notes are on the crystal's structure and ground state.", "The gap in r²SCAN+rVV10 is typically 20 to 30% too narrow, by our tests."], "values": {"filled_shells": {"Se 4p": {"electrons_per_atom": 4.0, "centre_eV": -3.29, "lower_mark_eV": -7.9, "upper_mark_eV": -0.8}, "S 3p": {"electrons_per_atom": 4.2, "centre_eV": -3.6, "lower_mark_eV": -8.0, "upper_mark_eV": -1.0}}, "shares_within_0.3_eV_of_the_valence_band_top_percent": {"Se 4p": 59, "S 3p": 34, "the rest": 7}, "shares_within_0.3_eV_of_the_conduction_band_bottom_percent": {"Se 4p": 71, "S 3p": 15, "the rest": 14}, "shares_of_the_highest_filled_state_percent": {"S 3p": 62, "Se 4p": 30, "the rest": 8}, "shares_of_the_lowest_empty_state_percent": {"Se 4p": 64, "S 3p": 17, "the rest": 19}}, "structure": {"cell": {"a": 7.288, "b": 4.448, "c": 4.824, "beta": 90.69}, "sites": [["Se", "4c", 0.1148, 0, 0.3256], ["S", "2a", 0, 0.6933, 0]], "relaxed_in": "r²SCAN+rVV10", "starting_structure": "a calculated one from the Alexandria database"}, "ground_state": {"method": "r²SCAN+rVV10", "program": "our DFT code", "energy_above_hull_meV_per_atom": 35, "magnetic_order": "none"}, "run_times": {"this_property": ["Our DFT code, r²SCAN+rVV10 single point with density of states (3 atoms, 245 k-points, 2,700-point k-mesh for the density of states): 11 s on 16 vCPUs (AMD EPYC)."]}}